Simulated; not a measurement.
{"formula": "Ti3RhIr2", "space_group": "Cmmm", "property": "electric field gradients and quadrupole couplings", "method": {"name": "r²SCAN", "program": "dft", "known_error": "These runs use's own PAW data, which differ from the ground state's."}, "notes": ["The gradients are for atoms at rest. Vzz is the tensor's principal value of largest size. A coupling is the size of eQVzz/h, for the isotope's tabulated quadrupole moment Q (Stone, IAEA, INDC(NDS)-0833, 2021). A site's number counts its element's sites in the structure's order.", "Spin–orbit coupling is left out, which can move the gradients at and beside Ir. In our tests it moved some heavy elements' by next to nothing, and Bi's in Bi₂Se₃ by over half."], "caution": "Some of these results are doubtful; see the notes after them.", "values": {"sites": {"Ti1": {"Vzz_1e21_V_per_m2": 0.66, "asymmetry": 0.24, "isotope": "49Ti", "quadrupole_coupling_size_MHz": 3.95, "highest_NQR_line_MHz": 0.841}, "Ti2": {"Vzz_1e21_V_per_m2": -0.63, "asymmetry": 0.54, "isotope": "49Ti", "quadrupole_coupling_size_MHz": 3.74, "highest_NQR_line_MHz": 0.776}, "Rh": {"Vzz_1e21_V_per_m2": 4.96, "asymmetry": 0.01}, "Ir1": {"Vzz_1e21_V_per_m2": 11.3, "asymmetry": 0.04, "Vzz_axis": "along c", "isotope": "191Ir", "quadrupole_coupling_size_MHz": 223, "highest_NQR_line_MHz": 112}, "Ir2": {"Vzz_1e21_V_per_m2": 4.57, "asymmetry": 0.04, "Vzz_axis": "along c", "isotope": "191Ir", "quadrupole_coupling_size_MHz": 90.1, "highest_NQR_line_MHz": 45.1}, "Ir3": {"Vzz_1e21_V_per_m2": 2.58, "asymmetry": 0.02, "Vzz_axis": "along c", "isotope": "191Ir", "quadrupole_coupling_size_MHz": 51.0, "highest_NQR_line_MHz": 25.5}}}, "structure": {"cell": {"a": 4.143, "b": 12.43, "c": 6.901}, "sites": [["Ti", "4k", 0, 0, 0.2491], ["Ti", "8n", 0, 0.3336, 0.2495], ["Rh", "4i", 0, 0.1676, 0], ["Ir", "2b", 0.5, 0, 0], ["Ir", "2c", 0.5, 0, 0.5], ["Ir", "4j", 0, 0.1665, 0.5]], "relaxed_in": "r²SCAN", "starting_structure": "a calculated one from the Alexandria database"}, "ground_state": {"method": "r²SCAN", "program": "dft", "energy_above_hull_meV_per_atom": 26, "magnetic_order": "none"}, "notes_on_the_results": {"notes": ["By Löwdin's projections in the DFT code, Ir1's d orbitals hold 8.02 electrons, and dxy + dx²−y² − (dxz + dyz)/2 − dz² is −0.05, with z along the axis of Vzz; Ir2's d orbitals hold 7.99 electrons, and dxy + dx²−y² − (dxz + dyz)/2 − dz² is −0.10, with z along the axis of Vzz; Ir3's d orbitals hold 7.98 electrons, and dxy + dx²−y² − (dxz + dyz)/2 − dz² is −0.08, with z along the axis of Vzz. These counts move charge from anions to cations, so they compare only between sites with like neighbours, and to about 0.03 electron. A positive imbalance makes Vzz more positive, but uneven p orbitals, which aren't counted, often outweigh it.", "The gradient at Ir1, Ir2 and Ir3 is less sure than the known error says.", "At Ti1, Ti2 and Rh, a coarser mesh of k-points may change the gradient by up to a quarter, or by 0.04 × 10²¹ V/m² where it is small."]}, "run_times": {"this_property": ["r²SCAN single point with electric field gradients (12 atoms, 1,050 k-points): 2.4 min on 4 vCPUs (Intel Xeon).", "r²SCAN single point with electric field gradients on a coarser k-mesh as a check (12 atoms, 480 k-points): 56 s on 4 vCPUs (Intel Xeon).", "r²SCAN single point (12 atoms, 480 k-points): 57 s on 4 vCPUs (AMD EPYC).", "Together these used 17 vCPU-minutes."]}}